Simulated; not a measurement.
{"title": "A matched pair for the selective deposition of Ru: RuO₄, with Hhfac as the inhibitor, on Ru(0001) and on SiO₂", "precursor": "RuO₄ [ruthenium tetroxide]", "inhibitor": "Hhfac [hexafluoroacetylacetone (enol)]", "co-reactant": "H₂ [hydrogen]", "series": ["Selective deposition: RuO₄ [ruthenium tetroxide], after each inhibitor, on two surfaces. The first is bare Ru(0001), and the second is amorphous SiO₂ with 4.1 OH per nm²"], "method": "Plane-wave PAW DFT, on periodic slabs. Learned potentials quenched any glass and proposed the poses and paths, and r²SCAN+rVV10 refined the lowest, so it gives the structures, bond lengths and charges. The other functionals' energies are single points on those structures, with hybrids only where the slab has a gap. A lower pose or path may exist, and only a few sorts of first reaction were searched. On a layer those were up to three sorts at what is left of the surface, and one attack on the inhibitor.", "known_errors": "Such calculations failed our test of whether they predict a measured selectivity. A kinetic rule, which we fixed beforehand, turned their energies into a call of growth on one surface, on the other, or with no selectivity. It was right for 22 of 50 published cases (44%), where always saying “no selectivity” is right for 25. Of the 25 selective cases it got 6 and had 3 backwards, and it called 9 of the other 25 selective. Where all the functionals agreed it was right for 19 of 38. On 24 further cases it got 11, as does that same guess. This tests the slabs, the energies and that rule together, and says nothing of any one energy's accuracy. The simpler comparisons of rates that are given here weren't tested themselves, and neither they nor the methods' agreement should be read as a forecast of whether or where a film grows. Each surface is one small, ideal patch, which is taken to stay as it is. A rate is that of the most reactive site that was found, however scarce, so a face with few such sites can seem as reactive as one with many. Steps, grain boundaries, dirt, later reactions, the precursor's decomposition in the gas and the growth of nuclei are left out, so a ratio of first steps' rates isn't a film's selectivity. This method's transition states missed our check against measurements: r²SCAN+rVV10 put 18 of 19, mostly of small molecules on silicon and metals, lower against the gas than experiments do, and was off by 0.38 eV on average (76% of their mean size, or 3.7 decades in a rate at 250 °C), and rev-vdW-DF2 by 0.30 eV (59%). A second check judged r²SCAN+rVV10's mean errors by pass marks that we fixed beforehand. Its measurements are mostly of small molecules, and its desorptions mostly of weakly bound ones, near 200 K. The 55 free-energy barriers to desorption from metals were 22% off, mostly too high, which passes, but is no better than guessing one value for all (rev-vdW-DF2 was 30% off, mostly too low, and misses). Without Au and Ag r²SCAN+rVV10's error is 32%, which would miss. The 31 on bare oxides and graphite were 18% off, which passes (rev-vdW-DF2 was 29% off, and misses). The 20 prefactors of desorption were 1.5 decades off, mostly too high, which only just passes, but is no better than guessing one value for all. The 16 free-energy barriers to a first reaction on metals were 26% off, mostly too low, which misses (rev-vdW-DF2 was 26% off, mostly too low, and misses). The 14 free-energy barriers to a layer's decomposition on metals were 51% off, mostly too high, which misses, and is no better than guessing one value for all (rev-vdW-DF2 was 50% off, and misses). The worst was four times too high, in a perfect layer that left its fragments no free site, and 3 more layers gave no value. The 10 chances that a precursor reacts at a collision were 4.2 decades off, too high in 8, which misses, and is no better than guessing one value for all (rev-vdW-DF2 was 4.0 decades off, too high in 8, and misses). About half of those references are our estimates from the dose that saturates a face, whereas the calculation is for its best site. The 12 chances that H₂ or CH₄ reacts at a collision with a metal were 1.6 decades off, too high in 12, which passes (rev-vdW-DF2 was 1.0 decades off, too high in 10, and passes). The 43 full layers' densities were 27% off, which misses. On metals the outcome was right for 42 of 43 molecules that react on heating, and 18 of 27 that leave whole, which misses. Another 5 of its slowest cases hadn't ended. No rate was checked for a precursor of Mo, Ru or Hf, on a native oxide, or for any precursor on a layer. The SiO₂ slab isn't in its lowest form. The values here count from the slab as it was prepared, unless they say otherwise.", "definitions": "Energies are electronic ones, in eV, with no zero-point term. A binding energy, a top and a reaction energy count from the surface and the molecule apart, and are negative where they lie lower. A reaction's top is its highest saddle, or what stands in for one, and its products may lie higher still. Its barrier is that top above the whole molecule's bound state, as it's given. No barrier was searched between that state and the gas or a path's start, so the desorption barrier is taken as the binding's size. A reaction's values are those of the site where its path was followed, and its product may lie lower at another. A table of the fastest reaction's rates takes each method's own fastest at each temperature. But on a layer each reaction's way in from the gas was followed too, and gives the top where it's the harder step. A layer's loss counts from the intact layer, with any co-reactant apart. It's that of one of the better-held molecules, so a weaker one may go sooner, and the last ones later. A method that has no value for it is given r²SCAN+rVV10's in the fates. Those and the uptakes are a freshly dosed layer's, before any co-reactant. A star marks what is bound to the surface, and ·H a molecule or ligand that has taken up a hydrogen.", "rates": {"about": "Rates are by transition-state theory, from each named method's energies on r²SCAN+rVV10's structures, with a value for each temperature. The spread is the range of the methods' logarithms. rev-vdW-DF2 and optB88-vdW are close kin, so their agreement shows little. Gases are ideal, with their translation, rigid rotation, symmetry number and spin. Calculated vibrations are r²SCAN+rVV10's harmonic ones, of the whole molecule and of the surface's light atoms that it engages. A small imaginary one counts as real, and any under 50 cm⁻¹ is raised to that. Vibrations from the clean face are r²SCAN+rVV10's harmonic ones for the same sort of state without the inhibitor, so they leave out any entropy that crowding takes. Estimated vibrations come from a rule of ours, which turns a gas's rigid motions into soft vibrations and is fitted to calculated ones, so their prefactors are only typical ones. On 919 calculated states, most of them outside that fit, it misses the free energy's thermal part by 12% on average (about 13-fold in a rate at 280 °C), and by far more with bulky ligands, so it's shifted to match a like calculated state where there is one. Every site is taken to cover 0.2 nm², to match the calculated one, to ignore its neighbours and to trap each molecule that strikes it while it's empty. Desorption follows from that by detailed balance. “At once” marks a constant over kT/h, about 10¹³ s⁻¹, where this theory fails and no spread is given. A reaction's rate is how fast an unreacted site is converted for good, if that were its only reaction. A product can fall back until its by-product leaves, or until a further step uses it up, which is assumed to take a second. Only the time that a site spends unreacted is counted, unless a reaction's note says otherwise, so a rate can exceed that step's. A layer's group that leaves as a molecule counts as lost only once it's in the gas. An H atom that splits off an arriving molecule on a metal is assumed not to return. The rate includes the wait for a molecule, so it can't exceed the collisions, and methods that all reach that limit may still differ on the barrier. Tunnelling, other conformers and a weakly bound molecule's free gliding are left out, so the spread isn't the whole error. These are single steps on an ideal face, and not rates of growth.", "celsius": [150, 250, 350], "pressures_Pa": {"precursor": 10, "inhibitor": 100, "co-reactant": 100}}, "surfaces": {"Ru(0001)": {"is": "bare Ru(0001)", "work_function_eV": {"r²SCAN+rVV10": 5.15}}, "SiO₂": {"is": "amorphous SiO₂ with 4.1 OH per nm²", "note": "This is one patch of 1.5 nm² of one glass, whose sites differ from each other and from other patches'. It has strained small rings, and hollows about 5 Å deep.", "slab's_band_edges_from_the_vacuum_eV": {"r²SCAN+rVV10": {"highest_filled": -8.15, "lowest_empty": -1.93}, "HSE06-D3(BJ)": {"highest_filled": -9.09, "lowest_empty": -1.75}}}}, "precursor_on_the_clean_surfaces": {"Ru(0001)": {"cell": "1.01 nm², 64 atoms before the gas, 3×3 k-points and 540 eV", "doubts": ["Some of these results are doubtful; see the notes after them."], "whole_molecule": {"held_by": "9 bonds between its O and the face's Ru and 1 bond between its Ru and the face's Ru", "shortest_distances_Å": {"its O to the face's Ru": 2.13, "its Ru to the face's Ru": 2.78}, "its_most_stretched_bond": "Ru–O, by 17%", "bader_charge_of_the_bound_molecule_e": -1.9, "binding_energy_eV": {"r²SCAN+rVV10": -4.76, "rev-vdW-DF2": -4.09, "optB88-vdW": -4.15, "spread": "0.67 eV (14%)"}, "vibrations": "calculated", "desorption": {"log10_prefactor_per_second_at_250_C": 16.8, "log10_rate_constant_per_second": {"r²SCAN+rVV10": [-39.2, -28.5, -21.2], "rev-vdW-DF2": [-31.1, -21.9, -15.7], "optB88-vdW": [-31.9, -22.5, -16.2], "spread": [8.1, 6.6, 5.5]}}}, "fastest_reaction_by_r²SCAN+rVV10_at_250_C": {"equation": "RuO₄ → RuO₃* + O*", "doubts": ["Some of these results are doubtful; see the notes after them."], "sort": "scission of its Ru–O bond", "lengths_at_its_top_Å": {"Ru–O, parting": 2.31}, "bader_charge_of_the_gas's_atoms_at_its_end_e": -2.4, "reaction_energy_eV": {"r²SCAN+rVV10": -5.64, "rev-vdW-DF2": -4.83, "optB88-vdW": -4.86, "spread": "0.81 eV (14%)"}, "vibrations": "calculated", "notes_on_the_results": {"doubts": ["One of its bonds parts where no saddle was located, so its saddle is that of another stage.", "Its reaction energy is that of a lower form of the product, to which no way was calculated."]}}, "notes_on_the_results": {"doubts": ["The search for poses also met a reacted state (RuO₄ → RuO₂* + O* + O*) at about -6.7 eV in r²SCAN+rVV10, below the bound molecule and every product on the surface that is given. No path to it is given, so the molecule may be held more firmly than these values and rates suggest.", "One of its paths starts from a minimum at about -5.3 eV in r²SCAN+rVV10, which lies below the bound molecule but wasn't counted as whole. A molecule that settles there is held more firmly, and may face higher barriers, than is given."]}}, "SiO₂": {"cell": "1.45 nm², 101 atoms before the gas, 1×1 k-points and 540 eV", "whole_molecule": {"held_by": "no bond or hydrogen bond, going by distances", "shortest_distances_Å": {"its Ru to the face's O": 3.24}, "bader_charge_of_the_bound_molecule_e": -0.02, "binding_energy_eV": {"r²SCAN+rVV10": -0.64, "rev-vdW-DF2": -0.49, "optB88-vdW": -0.7, "HSE06-D3(BJ)": -0.7, "ωB97M-V": -0.62, "spread": "0.21 eV (33%)"}, "vibrations": "calculated", "desorption": {"log10_prefactor_per_second_at_250_C": 15.2, "log10_rate_constant_per_second": {"r²SCAN+rVV10": [8.9, 10.1, 10.9], "rev-vdW-DF2": [10.6, 11.5, 12.1], "optB88-vdW": [8.2, 9.5, 10.4], "HSE06-D3(BJ)": [8.2, 9.6, 10.5], "ωB97M-V": [9.1, 10.3, 11.1], "spread": [2.4, 2.0, 1.7]}}}, "fastest_reaction_by_r²SCAN+rVV10_at_250_C": {"equation": "O–H* + RuO₄ → O–RuO₃(OH)*", "doubts": ["Some of these results are doubtful; see the notes after them."], "sort": "addition of the face's O–H to its oxo ligand", "lengths_at_its_top_Å": {"O–H, parting": 1.39, "H–O, forming": 1.07, "Ru–O, forming": 2.22}, "bader_charge_of_the_gas's_atoms_at_its_end_e": -0.1, "reaction_energy_eV": {"r²SCAN+rVV10": 0.51, "rev-vdW-DF2": 0.62, "optB88-vdW": 0.41, "HSE06-D3(BJ)": 0.64, "ωB97M-V": 0.67, "spread": "0.26 eV (51%)"}, "vibrations": "calculated", "log10_prefactor_per_second_at_250_C": 11.0, "notes_on_the_results": {"doubts": ["By r²SCAN+rVV10 at 250 °C its product mostly falls back, so its rate rests on the assumed further step, and would be higher if that is quicker."]}}}}, "inhibitor_on_the_clean_surfaces": {"Ru(0001)": {"cell": "1.01 nm², 64 atoms before the gas, 3×3 k-points and 570 eV", "whole_molecule": {"held_by": "3 bonds between its C and the face's Ru and 2 bonds between its O and the face's Ru", "shortest_distances_Å": {"its C to the face's Ru": 2.11, "its O to the face's Ru": 2.04}, "its_most_stretched_bond": "O–C, by 12%", "bader_charge_of_the_bound_molecule_e": -1.09, "binding_energy_eV": {"r²SCAN+rVV10": -2.82, "rev-vdW-DF2": -2.21, "optB88-vdW": -2.22, "spread": "0.61 eV (22%)"}, "vibrations": "calculated", "desorption": {"log10_prefactor_per_second_at_250_C": 19.9, "log10_rate_constant_per_second": {"r²SCAN+rVV10": [-13.5, -7.1, -2.8], "rev-vdW-DF2": [-6.2, -1.2, 2.1], "optB88-vdW": [-6.4, -1.3, 2.1], "spread": [7.3, 5.9, 4.9]}}}, "fastest_reaction_by_r²SCAN+rVV10_at_250_C": {"equation": "Hhfac → C₅HF₆O₂* + H*, by C–H scission", "doubts": ["Some of these results are doubtful; see the notes after them."], "sort": "scission of one of its C–H bonds", "lengths_at_its_top_Å": {"C–H, parting": 1.63}, "bader_charge_of_the_gas's_atoms_at_its_end_e": -1.52, "vibrations": "calculated", "log10_prefactor_per_second_at_250_C": 13.9, "notes_on_the_results": {"doubts": ["By r²SCAN+rVV10 at 250 °C its H could return within a second, so its rate holds only if that H is carried off."]}}, "other_reactions": [{"equation": "Hhfac → hfac* + H*, by O–H scission", "doubts": ["Some of these results are doubtful; see the notes after them."], "notes_on_the_results": {"doubts": ["Its reaction energy is that of a lower form of the product, to which no way was calculated."]}}]}, "SiO₂": {"cell": "1.45 nm², 101 atoms before the gas, 1×1 k-points and 570 eV", "whole_molecule": {"held_by": "1 hydrogen bond between its O and the face's H", "shortest_distances_Å": {"its O to the face's H": 1.84}, "bader_charge_of_the_bound_molecule_e": 0.0, "binding_energy_eV": {"r²SCAN+rVV10": -0.92, "rev-vdW-DF2": -0.8, "optB88-vdW": -1.08, "HSE06-D3(BJ)": -0.84, "ωB97M-V": -0.91, "spread": "0.28 eV (30%)"}, "vibrations": "calculated", "desorption": {"log10_prefactor_per_second_at_250_C": 18.2, "log10_rate_constant_per_second": {"r²SCAN+rVV10": [8.7, 10.5, 11.8], "rev-vdW-DF2": [10.1, 11.7, 12.7], "optB88-vdW": [6.8, 9.0, 10.5], "HSE06-D3(BJ)": [9.7, 11.3, 12.4], "ωB97M-V": [8.8, 10.6, 11.8], "spread": [3.3, 2.7, 2.2]}}}, "fastest_reaction_by_r²SCAN+rVV10_at_250_C": {"equation": "OH* + Hhfac → hfac* + H₂O", "sort": "condensation of its O–H with the face's O–H group", "lengths_at_its_top_Å": {"O–H, parting": 1.34, "Si–O, parting": 1.76, "H–O, forming": 1.1, "Si–O, forming": 2.14}, "reaction_energy_with_the_by_product_in_the_gas_eV": {"r²SCAN+rVV10": 0.0, "rev-vdW-DF2": 0.1, "optB88-vdW": -0.19, "HSE06-D3(BJ)": 0.01, "ωB97M-V": -0.12, "spread": "0.29 eV"}, "desorption_barrier_of_the_by_product_eV": {"r²SCAN+rVV10": 0.39, "rev-vdW-DF2": 0.31, "optB88-vdW": 0.36, "HSE06-D3(BJ)": 0.31, "ωB97M-V": 0.35, "spread": "0.08 eV (21%)"}, "vibrations": "calculated", "log10_prefactor_per_second_at_250_C": 10.7}, "other_reactions": [{"equation": "Hhfac → hfac* + H*, by O–H scission, opening one of the face's Si–O bonds", "notes_on_the_results": {"doubts": ["At 250 °C its product mostly falls back."]}}]}}, "inhibitor_layers": {"Ru(0001)": {"form": "a layer of C₅HO₂F₆ from Hhfac, held by C–Ru and O–Ru bonds (Hhfac → C₅HO₂F₆* + ½ H₂)", "molecules_in_the_cell": 4, "molecules_per_nm2": 2.5, "height_Å": 4.5, "bonds_to_the_face": {"O–Ru": {"for_each_molecule": 3.2, "mean_Å": 2.15}, "C–Ru": {"for_each_molecule": 2.2, "mean_Å": 2.24}}, "share_of_the_face_hidden_from_above": 0.97, "widest_opening_from_above_Å": 0.8, "widest_opening_with_one_missing_Å": 3.4, "energy_of_adding_the_first_eV": {"r²SCAN+rVV10": -2.53, "rev-vdW-DF2": -2.0, "optB88-vdW": -2.07, "spread": "0.53 eV (21%)"}}, "SiO₂": {"form": "a layer of C₅HO₂F₆ from Hhfac, held by O–Si bonds, in place of some of the face's OH (Hhfac + OH* → C₅HO₂F₆* + H₂O)", "molecules_in_the_cell": 4, "molecules_per_nm2": 2.8, "height_Å": 4.3, "bonds_to_the_face": {"O–Si": {"for_each_molecule": 1.0, "mean_Å": 1.66}}, "hydrogen_bonds": {"the face's O–H to its O": {"for_each_molecule": 0.5, "mean_Å": 1.79}}, "share_of_the_face_hidden_from_above": 0.89, "widest_opening_from_above_Å": 2.5, "widest_opening_with_one_missing_Å": 3.8, "face's_protons_left_in_the_cell": {"O–H": 2}, "energy_of_adding_the_first_eV": {"r²SCAN+rVV10": 0.0, "rev-vdW-DF2": 0.1, "optB88-vdW": -0.19, "HSE06-D3(BJ)": 0.01, "ωB97M-V": -0.12, "spread": "0.29 eV"}, "notes_on_the_results": {"doubts": ["By r²SCAN+rVV10 this form wouldn't be taken up in 100 s at 100 Pa and then stay for a second, between 100 and 300 °C, so the layer may not form.", "At 200 °C, with the inhibitor at 100 Pa and what it gives off at 0.1 Pa, this layer's free energy is about 0.9 eV a cell above that of a layer of 1 molecule, by r²SCAN+rVV10 and a lone molecule's thermal terms. So it would fill only with more of the inhibitor, or less of that gas."]}}}, "precursor_on_a_full_layer": {"Ru(0001)": {"cell": "1.57 nm², with 156 atoms in the slab and its layer, 2×2 k-points and a cutoff of 570 eV", "whole_molecule": {"held_by": "no bond or hydrogen bond, going by distances", "shortest_distances_Å": {"its Ru to an inhibitor's F": 3.27}, "height_of_its_Ru_above_the_undisturbed_layer's_highest_heavy_atom_Å": 1.0, "bader_charge_of_the_bound_molecule_e": -0.14, "binding_energy_eV": {"r²SCAN+rVV10": -0.4, "rev-vdW-DF2": -0.23, "optB88-vdW": -0.38, "spread": "0.17 eV (42%)"}, "vibrations": "estimated", "desorption": {"log10_prefactor_per_second_at_250_C": 15.4, "log10_rate_constant_per_second": {"r²SCAN+rVV10": [12.0, 12.7, 13.1], "rev-vdW-DF2": ["at once", "at once", "at once"], "optB88-vdW": [12.2, 12.8, "at once"]}}}, "fastest_reaction_by_r²SCAN+rVV10_at_250_C": {"doubts": ["Some of these results are doubtful; see the notes after them."], "sort": "scission of its Ru–O bond", "reaction_energy_eV": {"r²SCAN+rVV10": -4.38, "rev-vdW-DF2": -3.67, "optB88-vdW": -3.76, "spread": "0.71 eV (16%)"}, "vibrations": "from the clean face and estimated", "log10_prefactor_per_second_at_250_C": 12.1, "notes_on_the_results": {"doubts": ["A constrained structure stands in for its transition state, so its rate is rough.", "Its top is a structure with the whole precursor held where its way in between the inhibitors was hardest in the learned potential. That top, and so the barrier, are those of getting in between the inhibitors, and not of the change in bonds.", "Other bonds changed too, or an inhibitor was pushed up, and the energies include that."]}}, "other_reactions": [{"equation": "[C₅HF₆O₂]* + RuO₄ → [C₅HF₆O₂]O₂RuO₂*, where the inhibitor's group is in square brackets", "r²SCAN+rVV10": {"reaction_energy_eV": -0.59}, "notes_on_the_results": {"doubts": ["At 250 °C its product mostly falls back."]}}], "notes_on_the_results": {"doubts": ["The whole precursor binds more strongly once it has entered between the inhibitors, which is listed as a reaction."]}}, "SiO₂": "It wasn't calculated, since this layer isn't shown to stay at any of these temperatures, by any of the methods."}, "precursor_on_a_layer_with_one_molecule_missing": {"Ru(0001)": {"cell": "1.57 nm², with 142 atoms in the slab and its layer, 2×2 k-points and a cutoff of 570 eV", "not_searched": ["No further reaction was searched, since in the learned potential the precursor reacts freely with the face itself."], "whole_molecule": {"held_by": "bonding of its O to the face's Ru and bonding of its Ru to the face's Ru", "shortest_distances_Å": {"its O to the face's Ru": 1.87}, "height_of_its_Ru_above_the_undisturbed_layer's_highest_heavy_atom_Å": -1.8, "bader_charge_of_the_bound_molecule_e": -1.29, "binding_energy_eV": {"r²SCAN+rVV10": -4.66, "rev-vdW-DF2": -4.0, "optB88-vdW": -4.07, "spread": "0.66 eV (14%)"}, "vibrations": "estimated", "desorption": {"log10_prefactor_per_second_at_250_C": 17.7, "log10_rate_constant_per_second": {"r²SCAN+rVV10": [-37.6, -27.0, -19.8], "rev-vdW-DF2": [-29.7, -20.6, -14.5], "optB88-vdW": [-30.6, -21.3, -15.1], "spread": [7.9, 6.4, 5.3]}}}}, "SiO₂": "It wasn't calculated, since this layer isn't shown to stay at any of these temperatures, by any of the methods."}, "comparison": {"about": "These are calculated steps on ideal slabs, and no forecast of whether or where a film grows, even where the methods agree. A rule that we built on such steps called 22 of 50 published cases of selective deposition rightly (44%), where always saying “no selectivity” gets 25. What follows comes from the same states as the rates above. The precursor's uptake is how often an empty site gains it for at least a second. Where the bound molecule stays that long, every collision is assumed to count, less any that a calculated saddle before that state turns back. Otherwise it's the collisions times the chance of its likeliest reaction that leaves its central atom there. It has a range where a product can fall back or carry that atom off, or where the whole molecule, if it ignored its neighbours, would fill most sites but leaves within a second, as the further step that uses that state up takes a second or no time. Where r²SCAN+rVV10 has a by-product leave within that second, its calculated exit is the further step, and gives no range. By our own criterion the inhibitor stays where a lone molecule takes the layer's form within 100 s at 100 Pa, and then can't return to the gas within a second. A form that loses an H to a metal, or an acidic one to a bare metallic nitride's N or a metal's adsorbed O (whose hop to the metal is assumed), stays instead unless it's over 0.2 eV uphill in free energy, with that H adsorbed or gone as H₂ at 0.1 Pa, and always where we lack the H's energy. The layer is then taken to be complete, unless heat removes one of its molecules, or takes one over the top of a scission on a metal (other than a β hydrogen's), within a second, which may only thin it, and the precursor then has no rate. Nor has it where a form that wouldn't last crosses such a top, or loses one of two fragments other than H, sooner than it returns to the gas. Otherwise, where no form stays the surface is taken to be clean, though a few molecules may still break there, and where only another form does, whose layer wasn't calculated, the precursor has no rate. A layer is full by our own cut-off on what a further molecule gains, and a missing molecule's site is as it was before the inhibitor came. Further bonds, cross-links and reactions of a molecule's leftover ligands are left out, and only a few sorts of loss were searched. A form that has given off a by-product is assumed not to return, though on a hydroxylated oxide it might, by taking a neighbouring OH's proton.", "the_inhibitor's_fate": {"Ru(0001)": {"note": "These leave out its decomposition, which has no calculated rate.", "r²SCAN+rVV10": ["stays unless it decomposes", "stays unless it decomposes", "stays unless it decomposes"], "rev-vdW-DF2": ["stays unless it decomposes", "stays unless it decomposes", "stays unless it decomposes"], "optB88-vdW": ["stays unless it decomposes", "stays unless it decomposes", "stays unless it decomposes"]}, "SiO₂": {"r²SCAN+rVV10": ["reacts too slowly to stay", "reacts too slowly to stay", "reacts too slowly to stay"], "rev-vdW-DF2": ["reacts too slowly to stay", "reacts too slowly to stay", "reacts too slowly to stay"], "optB88-vdW": ["reacts too slowly to stay", "reacts too slowly to stay", "reacts too slowly to stay"], "HSE06-D3(BJ)": ["reacts too slowly to stay", "reacts too slowly to stay", "reacts too slowly to stay"], "ωB97M-V": ["reacts too slowly to stay", "reacts too slowly to stay", "reacts too slowly to stay"]}}, "log10_of_the_precursor's_uptake_on_Ru(0001)_over_that_on_SiO₂": {"without the inhibitor": {"r²SCAN+rVV10": ["11.3 to 23.4", "10.0 to 22.0", "9.1 to 21.1"], "rev-vdW-DF2": ["12.2 to 24.7", "10.7 to 23.1", "9.6 to 21.9"], "optB88-vdW": ["10.1 to 22.2", "9.0 to 21.1", "8.2 to 20.3"], "spread": [2.5, 2.0, 1.6]}}, "at_250_C": {"the inhibitor": "By r²SCAN+rVV10, on Ru(0001) the inhibitor stays unless it decomposes, and on SiO₂ it reacts too slowly to stay. On Ru(0001) no rate is given for the layer's loss by heat or H₂. On SiO₂ the inhibitor would react in about 10^4.7 s, so a longer dose or a slightly lower barrier would leave some of it. The film's own surface is like Ru(0001), so in this model further doses of the inhibitor would fare on the film as they do there.", "without the inhibitor": "By r²SCAN+rVV10, on Ru(0001) the precursor binds by 4.8 eV and stays, and is assumed to be taken up at every collision, which is an upper limit, as any barrier on its way in is left out. On SiO₂ the precursor is taken up by reacting (O–H* + RuO₄ → O–RuO₃(OH)*), at under 10^-10 s⁻¹, or at about 10^-6 s⁻¹ if that product, which can fall back, is used up at once. Its calculated uptake is at least tenfold faster on Ru(0001) by all 3 methods."}}, "run_times": {"about": "Measured hours of all the calculations that this pair draws on, most of which other records share. A card is a GPU.", "programs": ["dft", "dft", "PET-MAD-S 1.6.0", "dft-python", "simple-dftd3 1.7"], "r²SCAN+rVV10": {"core_hours": 1701.25}, "rev-vdW-DF2": {"core_hours": 244.43}, "optB88-vdW": {"core_hours": 239.42}, "HSE06-D3(BJ)": {"core_hours": 0.12, "card_hours": 0.11}, "ωB97M-V": {"core_hours": 0.29, "card_hours": 0.26}, "searches, and other runs": {"core_hours": 498.89, "card_hours": 0.24}}}